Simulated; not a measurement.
{"formula": "CaZn2Si2", "space_group": "I4/mmm", "property": "pair of antisites", "of": {"defect": "Si and Zn on each other's sites", "charge": 0}, "method": {"name": "r²SCAN supercell, relaxed in a fixed cell", "program": "dft", "known_error": "It wasn't checked against measurement; in our tests larger cells changed it by up to 0.52 eV, and may change it by more where the two atoms aren't neighbours or leave their sites."}, "notes": ["Two nearby atoms of unlike elements, from among Ca, Si and Zn, were exchanged in a supercell of 50 atoms that repeats every 9.4 Å, and all atoms were relaxed in the fixed cell."], "values": {"energy_to_exchange_two_nearby_atoms_eV": 0.77}, "structure": {"cell": {"a": 4.204, "c": 10.121}, "sites": [["Ca", "2a", 0, 0, 0], ["Zn", "4d", 0, 0.5, 0.25], ["Si", "4e", 0, 0, 0.3844]], "relaxed_in": "r²SCAN", "starting_structure": "a calculated one from the Materials Project"}, "ground_state": {"method": "r²SCAN", "program": "dft", "energy_above_hull_meV_per_atom": 10, "magnetic_order": "none"}, "notes_on_the_results": {"notes": ["The cheapest pair that stays exchanged is Si–Zn (2.50 Å), whose exchange takes 0.77 eV.", "The mean distance to the atoms that were nearest to each site goes from 2.47 to 2.46 Å with Zn on Si's site (2 Si and 3 Zn, which end at 2.36 to 2.51 Å) and from 2.50 to 2.47 Å with Si on Zn's site (1 Zn and 3 Si).", "A learned potential (PET-OMat) gave DFT its first guesses, and found no other low minimum by pushing the atoms around this pair, leaving aside any in which it goes back. Also relaxed: Ca–Si (3.89 Å), 4.87 eV higher. Ca–Si (3.19 Å) doesn't count, since on relaxing one of the two atoms goes back to its own site. A further pair was relaxed only with that potential, which puts Ca–Zn (3.29 Å) higher, though it can misrank them."]}, "run_times": {"this_property": ["The learned potential PET-OMat, relaxations of a supercell with an antisite pair, 2 runs (50 atoms): 30 s (3 defect positions) and 83 s (1 defect position) on 16 vCPUs (AMD EPYC).", "r²SCAN relaxation in a fixed cell, 5 runs (50 atoms, 18 k-points): from 32 s (4 steps) to 2.9 min (25 steps) on 16 vCPUs (AMD EPYC), summing to 5.9 min.", "r²SCAN single point, 5 runs: from 22 s (5 atoms, 1,750 k-points) to 3.7 min (50 atoms, 175 k-points) on 16 vCPUs (AMD EPYC), summing to 14 min.", "r²SCAN single point (5 atoms, 180 k-points): 9 s on 4 vCPUs (AMD EPYC).", "Together these used 5.7 vCPU-hours.", "Its runs, timed or not, include those on the perfect crystal."]}}